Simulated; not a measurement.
{"formula": "NiSi2", "space_group": "Fm-3m", "property": "Seebeck coefficient against doping and temperature", "of": {"carriers": "electrons"}, "method": {"name": "Boltzmann equation at a constant relaxation time, on r²SCAN's bands with spin–orbit coupling", "program": "The DFT code and BoltzTraP2 26.3.1", "known_error": "In our tests on six undoped semimetals at 300 K, it had the wrong sign in four, and missed the measured coefficients by 9 to 177 μV/K. In later tests with the DFT code on ScAs and WSi₂, whose bands overlap by over 1 eV, it had the right signs, and missed their small coefficients by up to 7 μV/K. Our only test on a doped crystal whose bands overlap by over 0.1 eV in r²SCAN was Cu₃SbSe₄, which is really a semiconductor, and there it missed measured coefficients by up to 340 μV/K."}, "notes": ["Each mass is that of one parabolic band with as many electrons and the same conductivity or Seebeck coefficient. Those are of the electrons alone, and count the undoped crystal's own among them.", "While one sign of carrier conducts, the coefficient depends on how the relaxation time changes with energy, and not on its length. The second set of values has scattering in proportion to the density of states, which in doped crystals missed measurements by more, nearly always falling short, and sometimes had the wrong sign. Among undoped semimetals it had the measured sign in CoSi, NbP, NbAs, TaAs and ScAs, but on r²SCAN's bands not in Fe₂VAl.", "Doping only moves the Fermi level in the static crystal's bands, which is crude at 10²¹ per cm³. Phonon drag and polarons are left out, and whether the crystal can be so doped or so heated isn't calculated."], "caution": "Some of these results are doubtful; see the notes after them.", "structure": {"cell": {"a": 5.384}, "sites": [["Ni", "4a", 0, 0, 0], ["Si", "8c", 0.25, 0.25, 0.25]], "relaxed_in": "r²SCAN", "starting_structure": "a measured one from the Crystallography Open Database"}, "values": {"seebeck_coefficient_microvolt_per_K": null}, "ground_state": {"method": "r²SCAN", "program": "dft", "energy_above_hull_meV_per_atom": 0, "magnetic_order": "none"}, "notes_on_the_results": {"notes": ["The interpolation puts a band edge 51 meV beyond every calculated level, which is more than our check allows. So the figures are only a guide, and aren't counted as this crystal's values.", "The undoped crystal's own electrons and holes change the coefficient by 10 μV/K or more up to 10²¹ per cm³ at 300 K, up to 10²¹ at 600 K and up to 10²¹ at 900 K, and the second set's often at heavier doping and lower temperature too. Those values hang on the overlap, and on giving electrons and holes the same relaxation time.", "The bands have an overlap of 2.14 eV, against an overlap of 2.11 eV without spin–orbit coupling. A narrow gap or an overlap can change much with the method, and these results with it.", "Within 0.3 eV of their bottom, the conduction bands have minima at a point near k = (0.94, 0, 0) (6 valleys), at a point near k = (0.77, 0, 0) (6 valleys, 0.06 eV higher) and at a point near k = (0.44, 0, 0) (5 valleys, 0.11 eV higher). Here k is in the reciprocal axes of the conventional cell. Valleys with a barrier of under 15 meV between them count as one.", "BoltzTraP2 interpolated the bands from 750 k-points that symmetry leaves distinct, and misses further points in and around the overlap by about 9 meV.", "If the real crystal has a gap, even HSE06 may leave it too narrow or closed, since the structure was relaxed without one, which can move the bonds that set it.", "The undoped values hang on the overlap, and the coefficient above all on the assumption that electrons and holes have the same relaxation time. At 600 and 900 K the two sets disagree even in its sign, so the bands alone don't settle it.", "The highest power factor is sought among the dopings of 10¹⁷ to 10²¹ per cm³ that give the coefficient the carriers' own sign, and leave the Fermi level within 0.5 eV of the overlap. At 300, 600 and 900 K it is still rising at one of those limits. At 300, 600 and 900 K its coefficient is under 100 μV/K in size, so the carriers' own conduction of heat would leave a poor thermoelectric."]}, "run_times": {"this_property": ["r²SCAN+SOC single point with band energies, 4 runs (3 atoms, 11×11×11 k-mesh): from 7 s (bands at 45 k-points) to 13 s (bands at 250 k-points) on 4 vCPUs (AMD EPYC), summing to 45 s.", "BoltzTraP2, band interpolation and Boltzmann transport (3 atoms, 7 bands, 750 irreducible k-points): 48 s on 4 vCPUs (Intel Xeon).", "BoltzTraP2, band interpolation and search for valleys (3 atoms, 7 bands, 750 irreducible k-points): 49 s on 4 vCPUs (Intel Xeon).", "Together these used 9.5 vCPU-minutes."]}}